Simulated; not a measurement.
{"material": "amorphous Sr₀.₈Ta₀.₂O₁.₁₁N₀.₁₂ on Si", "family": "amorphous insulators on silicon, germanium and other cubic channels", "design": {"channel": "Si", "host": "Sr", "guest": "Ta", "share": 0.2, "nitrogen": 0.1}, "what": "one periodic stack of amorphous Sr₀.₈Ta₀.₂O₁.₁₁N₀.₁₂ and Si(001), with two interfaces", "formula": "Sr40Ta10N8O69Si88", "method": "A stack is periodic, with two abrupt interfaces on Si(001), and has no native oxide, interlayer, hydrogen or fixed charge. The insulator has just enough extra anions to take the electrons of the faces' cut bonds. The insulator was melted and quenched between the faces by the learned potential PET-MAD, with every mass set to 25 u, under restraints that keep the channel whole, its back bonds free of anions, the anions apart and the film unpolarised. Then r²SCAN relaxed it for up to about eight steps at one k-point, with the channel's inner planes held, and lined up the two sides by the potentials at their atoms. The insulator's edges are medians over 6 cells of the glass alone, which PET-MAD quenched and r²SCAN relaxed. They are from PBE0 with 1/ε∞ of exact exchange, in one snapshot of PET-MAD's zero-point and 300 K vibrations. The channel's edges are HSE06's at r²SCAN's lattice, with the valence edge raised as spin–orbit coupling raises r²SCAN's. The code is our DFT code, but for the channel's lattice and spin–orbit shift and the glass's ε∞, which are VASP's.", "check_against_measurements": {"summary": "This method failed its check, against internal photoemission from one group on 12 channels and photoemission from seven groups on silicon. Between channels, a change in the insulator's conduction edge over the channel's valence edge was 0.68 eV off (root mean square), where 0.5 was allowed and predicting no change gives 0.70. A change of insulator was 0.69 eV off for electrons, against 0.64, and 0.87 for holes, against 0.92. Without silica, both were about twice as far off as predicting no change. Against internal photoemission, the conduction edges of insulators other than silica lay 0.5 eV too low on silicon, on average, and 0.5 eV too high on germanium. Barriers for holes were 0.7 eV too high on average, and Al₂O₃'s and HfO₂'s on silicon 0.9 to 2.3 eV too high. Nine of the alloy channels weren't compared, SiGe among them. The channel's gap, which the barrier for electrons subtracts, is unchecked, as are the density, the permittivity and the bonds.", "properties": {}}, "caveats": ["The potential feels no long-range field, and it sets where the ions near the interface end up, and so the interface's dipole. Melting eight pairs again in r²SCAN moved their mean barriers by up to 0.7 eV, and the standard errors leave that out.", "A stack has a gap if r²SCAN gives it over 0.3 eV at its one k-point. The others are averaged in, and the mean is unsound if they are the majority.", "By our own rule, a cell is partly crystallised if its cations' strongest Bragg peak is over half a perfect crystal's. Glassy ones have 0.15 to 0.4 of it, and some lie between.", "The hybrid's gaps of these glasses can miss those of real films by about 2 eV either way. Silica's is 9.9 eV against a measured 8.9 (Afanas'ev and Stesmans, 2000)."], "this_stack": {"electron_barrier_ev": 1.421, "hole_barrier_ev": 2.025, "r2scan_gap_at_one_k_point_ev": 0.151}, "mean_of_all_stacks": {"electron_barrier_ev": 1.188, "hole_barrier_ev": 2.258, "percent_with_a_gap": 70.0}, "partly_crystallised": false, "strongest_bragg_peak_of_the_cations": 0.29, "mean_atom_of_the_channel_faces": {"bonds_to_insulator_anions": 1.938, "bonds_to_insulator_cations": 0.0, "bonds_along_the_face": 0.0, "share_with_under_four_bonds": 0.062}, "largest_force_left_ev_angstrom": 0.527, "quench_ps": 13.8, "structure_from_learned_potential": {"lattice_angstrom": [[10.88, 0.0, 0.0], [0.0, 10.88, 0.0], [0.0, 0.0, 35.804]], "sites_fractional": [["Si", 0.0236, 0.0226, 0.3815], ["Si", 0.2293, 0.2393, 0.3756], ["Si", 0.9828, 0.4888, 0.3782], ["Si", 0.2667, 0.7656, 0.3859], ["Si", 0.4855, 0.9709, 0.3829], ["Si", 0.7733, 0.2823, 0.3803], ["Si", 0.5263, 0.5273, 0.3814], ["Si", 0.7372, 0.7326, 0.3792], ["Si", 0.1212, 0.3793, 0.3392], ["Si", 0.3805, 0.1223, 0.3432], ["Si", 0.1285, 0.8731, 0.344], ["Si", 0.3753, 0.6299, 0.344], ["Si", 0.6274, 0.3817, 0.3419], ["Si", 0.8756, 0.1283, 0.344], ["Si", 0.6248, 0.8721, 0.342], ["Si", 0.8737, 0.6258, 0.3399], ["Si", 0.9977, 0.2489, 0.3033], ["Si", 0.2513, 0.0001, 0.3048], ["Si", 0.0024, 0.7525, 0.3045], ["Si", 0.2534, 0.5038, 0.3044], ["Si", 0.5019, 0.2511, 0.305], ["Si", 0.7505, 0.0017, 0.3054], ["Si", 0.4996, 0.7499, 0.3039], ["Si", 0.7505, 0.501, 0.3025], ["Si", 0.125, 0.125, 0.2659], ["Si", 0.375, 0.375, 0.2659], ["Si", 0.125, 0.625, 0.2659], ["Si", 0.375, 0.875, 0.2659], ["Si", 0.625, 0.125, 0.2659], ["Si", 0.875, 0.375, 0.2659], ["Si", 0.625, 0.625, 0.2659], ["Si", 0.875, 0.875, 0.2659], ["Si", 0.0, 0.0, 0.2279], ["Si", 0.25, 0.25, 0.2279], ["Si", 0.0, 0.5, 0.2279], ["Si", 0.25, 0.75, 0.2279], ["Si", 0.5, 0.0, 0.2279], ["Si", 0.75, 0.25, 0.2279], ["Si", 0.5, 0.5, 0.2279], ["Si", 0.75, 0.75, 0.2279], ["Si", 0.125, 0.375, 0.1899], ["Si", 0.375, 0.125, 0.1899], ["Si", 0.125, 0.875, 0.1899], ["Si", 0.375, 0.625, 0.1899], ["Si", 0.625, 0.375, 0.1899], ["Si", 0.875, 0.125, 0.1899], ["Si", 0.625, 0.875, 0.1899], ["Si", 0.875, 0.625, 0.1899], ["Si", 0.0, 0.25, 0.1519], ["Si", 0.25, 0.0, 0.1519], ["Si", 0.0, 0.75, 0.1519], ["Si", 0.25, 0.5, 0.1519], ["Si", 0.5, 0.25, 0.1519], ["Si", 0.75, 0.0, 0.1519], ["Si", 0.5, 0.75, 0.1519], ["Si", 0.75, 0.5, 0.1519], ["Si", 0.125, 0.125, 0.1139], ["Si", 0.375, 0.375, 0.1139], ["Si", 0.125, 0.625, 0.1139], ["Si", 0.375, 0.875, 0.1139], ["Si", 0.625, 0.125, 0.1139], ["Si", 0.875, 0.375, 0.1139], ["Si", 0.625, 0.625, 0.1139], ["Si", 0.875, 0.875, 0.1139], ["Si", 0.9985, 0.9997, 0.0735], ["Si", 0.2493, 0.2504, 0.075], ["Si", 0.999, 0.4994, 0.0748], ["Si", 0.2425, 0.7545, 0.0778], ["Si", 0.5019, 0.9998, 0.0763], ["Si", 0.7517, 0.2484, 0.0768], ["Si", 0.5016, 0.4983, 0.0764], ["Si", 0.7522, 0.7485, 0.0737], ["Si", 0.122, 0.3723, 0.036], ["Si", 0.381, 0.1271, 0.0384], ["Si", 0.118, 0.8633, 0.0356], ["Si", 0.3673, 0.6265, 0.0434], ["Si", 0.627, 0.3694, 0.0389], ["Si", 0.872, 0.1314, 0.0354], ["Si", 0.6209, 0.8736, 0.0365], ["Si", 0.8754, 0.6202, 0.0342], ["Si", 0.9777, 0.2772, 0.9944], ["Si", 0.2713, 0.9796, 0.005], ["Si", 0.0195, 0.7076, 0.9893], ["Si", 0.2398, 0.5178, 0.0031], ["Si", 0.5229, 0.2343, 0.9983], ["Si", 0.7228, 0.0241, 0.999], ["Si", 0.4645, 0.7592, 0.0028], ["Si", 0.7592, 0.4723, 0.9983], ["Sr", 0.6506, 0.7017, 0.7573], ["O", 0.9746, 0.3394, 0.6782], ["Sr", 0.1683, 0.2204, 0.7184], ["N", 0.7868, 0.1497, 0.8072], ["O", 0.3355, 0.5006, 0.6406], ["O", 0.0373, 0.5472, 0.4161], ["Sr", 0.0183, 0.2013, 0.5468], ["Sr", 0.4077, 0.8488, 0.9188], ["O", 0.6234, 0.9156, 0.8956], ["O", 0.6175, 0.124, 0.9835], ["O", 0.0271, 0.2267, 0.9551], ["O", 0.776, 0.7214, 0.6988], ["O", 0.8006, 0.22, 0.5764], ["O", 0.3679, 0.0598, 0.9037], ["O", 0.9522, 0.9849, 0.6482], ["Sr", 0.8063, 0.9427, 0.7021], ["Ta", 0.7563, 0.7685, 0.5192], ["O", 0.7801, 0.7732, 0.5708], ["Sr", 0.5236, 0.0041, 0.4911], ["O", 0.8617, 0.6892, 0.7832], ["O", 0.489, 0.2996, 0.9582], ["Sr", 0.2505, 0.2334, 0.9349], ["O", 0.0752, 0.6722, 0.6644], ["O", 0.7801, 0.2812, 0.882], ["O", 0.2657, 0.8327, 0.868], ["O", 0.6564, 0.0022, 0.6535], ["O", 0.2167, 0.0443, 0.6757], ["Sr", 0.0012, 0.7657, 0.4426], ["Sr", 0.9619, 0.1229, 0.8601], ["Sr", 0.8131, 0.203, 0.6485], ["O", 0.4965, 0.7656, 0.6136], ["Sr", 0.5633, 0.5009, 0.484], ["O", 0.8761, 0.3851, 0.9828], ["N", 0.6275, 0.217, 0.5018], ["Sr", 0.2066, 0.5565, 0.7768], ["Sr", 0.2539, 0.5039, 0.4422], ["O", 0.4225, 0.5936, 0.7928], ["O", 0.1309, 0.1296, 0.3866], ["Sr", 0.1529, 0.131, 0.4617], ["O", 0.7132, 0.2394, 0.4184], ["O", 0.3629, 0.1458, 0.4779], ["O", 0.1195, 0.5679, 0.4947], ["Sr", 0.5514, 0.5377, 0.8413], ["Sr", 0.9663, 0.7504, 0.6111], ["O", 0.1633, 0.7674, 0.768], ["N", 0.7389, 0.4441, 0.8028], ["O", 0.7821, 0.9679, 0.962], ["O", 0.7545, 0.4482, 0.5197], ["O", 0.5836, 0.9115, 0.736], ["O", 0.3209, 0.6654, 0.5531], ["O", 0.685, 0.222, 0.7128], ["O", 0.1966, 0.1981, 0.8687], ["O", 0.74, 0.9296, 0.5034], ["Sr", 0.4874, 0.236, 0.4327], ["O", 0.7245, 0.6712, 0.8827], ["O", 0.2148, 0.0493, 0.9703], ["O", 0.1381, 0.6127, 0.9856], ["O", 0.9682, 0.5563, 0.8532], ["Sr", 0.5533, 0.3597, 0.7499], ["O", 0.3523, 0.471, 0.5054], ["O", 0.4782, 0.4736, 0.4209], ["Sr", 0.047, 0.7661, 0.8824], ["Ta", 0.5008, 0.5058, 0.9515], ["Sr", 0.1579, 0.832, 0.7061], ["Sr", 0.3482, 0.8144, 0.804], ["Ta", 0.691, 0.305, 0.5425], ["O", 0.8804, 0.3849, 0.3915], ["O", 0.2697, 0.3012, 0.4142], ["Sr", 0.5134, 0.0881, 0.6988], ["Ta", 0.2368, 0.0191, 0.8651], ["Ta", 0.7171, 0.2867, 0.8314], ["N", 0.9627, 0.7471, 0.9482], ["O", 0.1553, 0.9024, 0.6051], ["N", 0.6816, 0.5067, 0.9585], ["N", 0.5449, 0.2669, 0.8312], ["O", 0.6332, 0.6289, 0.3924], ["O", 0.3751, 0.8735, 0.3926], ["O", 0.4443, 0.0212, 0.5533], ["O", 0.8115, 0.7868, 0.413], ["O", 0.3447, 0.7148, 0.6895], ["O", 0.546, 0.0222, 0.42], ["Sr", 0.8753, 0.2426, 0.7479], ["O", 0.3724, 0.0245, 0.826], ["Sr", 0.856, 0.4716, 0.9092], ["Ta", 0.7123, 0.825, 0.8608], ["O", 0.9922, 0.9878, 0.4242], ["Sr", 0.5742, 0.7785, 0.6741], ["Sr", 0.6083, 0.9452, 0.5907], ["O", 0.3252, 0.4645, 0.9696], ["Sr", 0.5784, 0.0402, 0.7931], ["N", 1.0, 0.4495, 0.7713], ["Sr", 0.8164, 0.1079, 0.4635], ["Sr", 0.3805, 0.2411, 0.5375], ["Sr", 0.2749, 0.713, 0.6192], ["Sr", 0.7301, 0.7508, 0.9531], ["O", 0.3862, 0.2084, 0.7466], ["O", 0.0954, 0.1862, 0.6128], ["O", 0.6021, 0.6953, 0.5133], ["O", 0.5515, 0.371, 0.5662], ["Sr", 0.2657, 0.9065, 0.5448], ["O", 0.6104, 0.8131, 0.8189], ["O", 0.9874, 0.047, 0.734], ["Ta", 0.2115, 0.5347, 0.5377], ["O", 0.3729, 0.8754, 0.989], ["Ta", 0.3658, 0.5445, 0.6898], ["Ta", 0.1085, 0.0353, 0.6352], ["Sr", 0.5747, 0.1494, 0.906], ["Sr", 0.9264, 0.4597, 0.4763], ["Sr", 0.0061, 0.9902, 0.9576], ["O", 0.8763, 0.6883, 0.4923], ["O", 0.123, 0.0188, 0.8228], ["Sr", 0.9376, 0.5595, 0.7052], ["O", 0.5283, 0.5309, 0.705], ["N", 0.4941, 0.6821, 0.9627], ["Sr", 0.5263, 0.6004, 0.5732], ["O", 0.8687, 0.8891, 0.8523], ["O", 0.0906, 0.9837, 0.8972], ["O", 0.2595, 0.4517, 0.719], ["O", 0.1049, 0.5948, 0.5801], ["O", 0.9715, 0.2497, 0.4828], ["Sr", 0.9876, 0.9014, 0.7866], ["Ta", 0.8966, 0.5345, 0.8046], ["Sr", 0.1192, 0.418, 0.6258], ["O", 0.1223, 0.0354, 0.5206], ["O", 0.1886, 0.3714, 0.557], ["O", 0.4749, 0.5025, 0.9022], ["Sr", 0.3274, 0.2322, 0.8125]]}, "structure_after_r2scan": {"lattice_angstrom": [[10.88, 0.0, 0.0], [0.0, 10.88, 0.0], [0.0, 0.0, 35.804]], "sites_fractional": [["Si", 0.0208, 0.0232, 0.3799], ["Si", 0.2308, 0.2364, 0.3792], ["Si", 0.9791, 0.4884, 0.3808], ["Si", 0.2665, 0.7714, 0.389], ["Si", 0.4877, 0.9753, 0.3864], ["Si", 0.7655, 0.2859, 0.3805], ["Si", 0.5226, 0.5253, 0.3789], ["Si", 0.7348, 0.7317, 0.3842], ["Si", 0.1235, 0.3809, 0.3415], ["Si", 0.3826, 0.1234, 0.3445], ["Si", 0.131, 0.8728, 0.3438], ["Si", 0.3708, 0.6362, 0.3439], ["Si", 0.6268, 0.3839, 0.3398], ["Si", 0.8724, 0.1314, 0.3435], ["Si", 0.6258, 0.8739, 0.3442], ["Si", 0.8742, 0.6301, 0.342], ["Si", 0.9996, 0.2514, 0.3046], ["Si", 0.2529, 0.0012, 0.3056], ["Si", 0.0031, 0.7531, 0.305], ["Si", 0.2532, 0.5046, 0.3051], ["Si", 0.5012, 0.2504, 0.305], ["Si", 0.7498, 0.001, 0.3058], ["Si", 0.5011, 0.7517, 0.305], ["Si", 0.7538, 0.5049, 0.3033], ["Si", 0.125, 0.125, 0.2659], ["Si", 0.375, 0.375, 0.2659], ["Si", 0.125, 0.625, 0.2659], ["Si", 0.375, 0.875, 0.2659], ["Si", 0.625, 0.125, 0.2659], ["Si", 0.875, 0.375, 0.2659], ["Si", 0.625, 0.625, 0.2659], ["Si", 0.875, 0.875, 0.2659], ["Si", 0.0, 0.0, 0.2279], ["Si", 0.25, 0.25, 0.2279], ["Si", 0.0, 0.5, 0.2279], ["Si", 0.25, 0.75, 0.2279], ["Si", 0.5, 0.0, 0.2279], ["Si", 0.75, 0.25, 0.2279], ["Si", 0.5, 0.5, 0.2279], ["Si", 0.75, 0.75, 0.2279], ["Si", 0.125, 0.375, 0.1899], ["Si", 0.375, 0.125, 0.1899], ["Si", 0.125, 0.875, 0.1899], ["Si", 0.375, 0.625, 0.1899], ["Si", 0.625, 0.375, 0.1899], ["Si", 0.875, 0.125, 0.1899], ["Si", 0.625, 0.875, 0.1899], ["Si", 0.875, 0.625, 0.1899], ["Si", 0.0, 0.25, 0.1519], ["Si", 0.25, 0.0, 0.1519], ["Si", 0.0, 0.75, 0.1519], ["Si", 0.25, 0.5, 0.1519], ["Si", 0.5, 0.25, 0.1519], ["Si", 0.75, 0.0, 0.1519], ["Si", 0.5, 0.75, 0.1519], ["Si", 0.75, 0.5, 0.1519], ["Si", 0.125, 0.125, 0.1139], ["Si", 0.375, 0.375, 0.1139], ["Si", 0.125, 0.625, 0.1139], ["Si", 0.375, 0.875, 0.1139], ["Si", 0.625, 0.125, 0.1139], ["Si", 0.875, 0.375, 0.1139], ["Si", 0.625, 0.625, 0.1139], ["Si", 0.875, 0.875, 0.1139], ["Si", 0.0013, 0.9974, 0.0737], ["Si", 0.2514, 0.2482, 0.0752], ["Si", 0.9996, 0.499, 0.0747], ["Si", 0.2428, 0.7544, 0.0786], ["Si", 0.5031, 0.0001, 0.0766], ["Si", 0.7525, 0.248, 0.0764], ["Si", 0.502, 0.4986, 0.0767], ["Si", 0.7541, 0.7472, 0.074], ["Si", 0.127, 0.3728, 0.0367], ["Si", 0.3823, 0.1258, 0.038], ["Si", 0.1212, 0.8616, 0.0357], ["Si", 0.3694, 0.629, 0.0447], ["Si", 0.6267, 0.3712, 0.0388], ["Si", 0.8777, 0.1308, 0.0358], ["Si", 0.6241, 0.8742, 0.0376], ["Si", 0.8768, 0.6205, 0.0335], ["Si", 0.9856, 0.2763, 0.9952], ["Si", 0.276, 0.9749, 0.0047], ["Si", 0.0255, 0.7093, 0.9904], ["Si", 0.2448, 0.5193, 0.0042], ["Si", 0.5244, 0.2345, 0.9983], ["Si", 0.7272, 0.0236, 0.0003], ["Si", 0.4697, 0.7617, 0.0046], ["Si", 0.762, 0.4696, 0.9977], ["Sr", 0.6537, 0.7017, 0.7645], ["O", 0.9968, 0.3036, 0.6656], ["Sr", 0.1387, 0.1932, 0.7028], ["N", 0.7983, 0.1394, 0.8065], ["O", 0.2908, 0.4458, 0.6389], ["O", 0.0315, 0.5439, 0.419], ["Sr", 0.966, 0.1027, 0.5394], ["Sr", 0.4248, 0.8163, 0.9141], ["O", 0.6475, 0.8811, 0.8965], ["O", 0.6223, 0.1246, 0.9857], ["O", 0.0365, 0.2307, 0.9554], ["O", 0.7617, 0.6863, 0.7049], ["O", 0.8167, 0.2395, 0.5727], ["O", 0.3822, 0.0324, 0.9034], ["O", 0.9583, 0.9932, 0.6273], ["Sr", 0.8447, 0.8882, 0.6868], ["Ta", 0.7653, 0.774, 0.5201], ["O", 0.7716, 0.7532, 0.5718], ["Sr", 0.5369, 0.981, 0.4962], ["O", 0.8388, 0.7035, 0.8036], ["O", 0.4911, 0.2967, 0.9578], ["Sr", 0.2626, 0.2166, 0.9326], ["O", 0.0292, 0.7137, 0.6649], ["O", 0.8102, 0.2598, 0.8832], ["O", 0.2781, 0.8181, 0.8643], ["O", 0.6814, 0.99, 0.6541], ["O", 0.2133, 0.024, 0.6646], ["Sr", 0.0082, 0.7859, 0.4531], ["Sr", 0.9777, 0.1064, 0.8597], ["Sr", 0.8102, 0.1854, 0.6442], ["O", 0.5048, 0.7138, 0.6195], ["Sr", 0.5802, 0.5517, 0.4704], ["O", 0.8809, 0.3819, 0.9847], ["N", 0.6293, 0.1942, 0.505], ["Sr", 0.2056, 0.5465, 0.7721], ["Sr", 0.2538, 0.5058, 0.4373], ["O", 0.4482, 0.5654, 0.7866], ["O", 0.13, 0.1268, 0.387], ["Sr", 0.1495, 0.1145, 0.4623], ["O", 0.6983, 0.247, 0.4179], ["O", 0.3543, 0.1039, 0.487], ["O", 0.13, 0.5599, 0.4923], ["Sr", 0.5563, 0.5222, 0.842], ["Sr", 0.9794, 0.7252, 0.5997], ["O", 0.1692, 0.7586, 0.7663], ["N", 0.7473, 0.4335, 0.8085], ["O", 0.7817, 0.9699, 0.9621], ["O", 0.7274, 0.4557, 0.5142], ["O", 0.5537, 0.882, 0.7401], ["O", 0.3385, 0.6626, 0.5519], ["O", 0.7112, 0.233, 0.7078], ["O", 0.2186, 0.1844, 0.866], ["O", 0.784, 0.939, 0.5092], ["Sr", 0.4817, 0.2336, 0.4453], ["O", 0.751, 0.649, 0.8825], ["O", 0.2147, 0.0478, 0.9713], ["O", 0.1408, 0.6101, 0.9859], ["O", 0.991, 0.5299, 0.8519], ["Sr", 0.5801, 0.3631, 0.747], ["O", 0.3778, 0.502, 0.4956], ["O", 0.4715, 0.463, 0.4166], ["Sr", 0.0616, 0.7621, 0.8828], ["Ta", 0.507, 0.5072, 0.9512], ["Sr", 0.1695, 0.8234, 0.7038], ["Sr", 0.3614, 0.808, 0.7989], ["Ta", 0.6914, 0.3053, 0.54], ["O", 0.8751, 0.3847, 0.3921], ["O", 0.2672, 0.2867, 0.4198], ["Sr", 0.5514, 0.0731, 0.7027], ["Ta", 0.2533, 0.0048, 0.8636], ["Ta", 0.7329, 0.2719, 0.8349], ["N", 0.9726, 0.752, 0.9491], ["O", 0.1668, 0.8625, 0.5963], ["N", 0.6887, 0.4974, 0.9569], ["N", 0.5635, 0.2464, 0.8428], ["O", 0.6279, 0.6254, 0.3946], ["O", 0.3767, 0.8778, 0.3954], ["O", 0.449, 0.9851, 0.5581], ["O", 0.797, 0.7814, 0.4209], ["O", 0.3167, 0.6527, 0.6899], ["O", 0.5496, 0.0244, 0.4239], ["Sr", 0.8798, 0.2197, 0.7472], ["O", 0.3797, 0.0151, 0.8238], ["Sr", 0.8738, 0.4543, 0.9101], ["Ta", 0.7356, 0.7993, 0.8584], ["O", 0.9795, 0.9875, 0.4214], ["Sr", 0.5522, 0.7094, 0.6823], ["Sr", 0.5994, 0.9026, 0.5984], ["O", 0.3357, 0.4679, 0.9717], ["Sr", 0.585, 0.0313, 0.7956], ["N", 0.9835, 0.4836, 0.7653], ["Sr", 0.8033, 0.0971, 0.4564], ["Sr", 0.3934, 0.2024, 0.547], ["Sr", 0.2811, 0.6766, 0.617], ["Sr", 0.7404, 0.7479, 0.9503], ["O", 0.4692, 0.1824, 0.7556], ["O", 0.1468, 0.1379, 0.5872], ["O", 0.6021, 0.7354, 0.5088], ["O", 0.5582, 0.3539, 0.5693], ["Sr", 0.269, 0.8832, 0.534], ["O", 0.6059, 0.8022, 0.8233], ["O", 0.991, 0.0265, 0.7267], ["Ta", 0.2399, 0.531, 0.5317], ["O", 0.3772, 0.8723, 0.9877], ["Ta", 0.3431, 0.4835, 0.6865], ["Ta", 0.1253, 0.0086, 0.6201], ["Sr", 0.5922, 0.1187, 0.9075], ["Sr", 0.9343, 0.4483, 0.4806], ["Sr", 0.0089, 0.9897, 0.9562], ["O", 0.8773, 0.6757, 0.4963], ["O", 0.1289, 0.9971, 0.8229], ["Sr", 0.93, 0.5439, 0.6976], ["O", 0.5113, 0.478, 0.6926], ["N", 0.5081, 0.677, 0.9672], ["Sr", 0.546, 0.5868, 0.5669], ["O", 0.8836, 0.8878, 0.8556], ["O", 0.1104, 0.9761, 0.8981], ["O", 0.2564, 0.3929, 0.7218], ["O", 0.12, 0.5707, 0.5751], ["O", 0.9607, 0.2258, 0.4849], ["Sr", 0.9934, 0.8913, 0.7852], ["Ta", 0.8963, 0.5356, 0.8075], ["Sr", 0.1117, 0.3656, 0.6055], ["O", 0.088, 0.9456, 0.5026], ["O", 0.2428, 0.3702, 0.5495], ["O", 0.4715, 0.5348, 0.9027], ["Sr", 0.3568, 0.2281, 0.8121]]}, "definitions": "The barrier for holes is the channel's valence edge less the insulator's, and that for electrons is the insulator's conduction edge less the channel's. By our own rule, the glass's valence edge passes over one filled level for every 20 anions, which in oxides usually puts it 0.2 to 0.7 eV under the highest, and with nitrogen can put it further. Its conduction edge passes over up to as many empty levels that are spread over fewer than ten atoms.", "run_times": ["r²SCAN and HSE06 on the channel's crystal in our DFT code (8 atoms): 26 s on 16 vCPUs (Intel Xeon).", "melt, quench and vibrations of the glass with PET-MAD, 6 runs (101 atoms): 1,513 to 2,271 s each on 4 vCPUs (AMD EPYC).", "r²SCAN relaxation of the glass in our DFT code, 6 runs (101 atoms): 267 to 800 s each on 16 vCPUs (AMD EPYC, Intel Xeon).", "levels of the glass in our DFT code, once with HSE06 and twice with dielectric-dependent PBE0, 6 runs (101 atoms): 280 to 465 s each on 16 vCPUs (AMD EPYC, Intel Xeon).", "melt and quench of the insulator on the channel with PET-MAD, 10 runs (215 atoms): 377 to 1,113 s each on 16 vCPUs (AMD EPYC, Intel Xeon).", "r²SCAN relaxation of the stack in our DFT code, 10 runs (215 atoms): 126 to 241 s each on 16 vCPUs (AMD EPYC, Intel Xeon)."]}